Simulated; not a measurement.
{"formula": "PbTi3O7", "space_group": "P2_1/m", "property": "point defect", "of": {"defect": "interstitial Ti"}, "method": {"name": "DD-RSH-CAM supercell at one k-point, with the atoms held where r²SCAN left them after a search in PBEsol, and corrected for its size", "program": "VASP 6.6.1, with our DFT code for the band gap and the permittivities, and pydefect 0.10.1 for the correction", "known_error": "This sort of defect wasn't checked systematically, but donors' levels deeper than 0.1 eV were 0.4 eV from measured ones on average, and anion vacancies' 0.2 eV."}, "notes": ["Charges from +4 to 0 were calculated, in a supercell of 88 atoms whose images lie 10.1 Å apart. There, at one mean-value k-point, away from Γ, VASP relaxed 13 defect structures with PBEsol, and then, with r²SCAN, the best at each charge that the defect held. A relaxation stops, often at its first step in the second functional, once it is predicted to gain under 4 meV more in the first or 8 meV in the second, and that gain is counted. One that runs out of steps may have up to 50 meV left. The size correction (after Kumagai and Oba) uses a static permittivity of 32 to 65 by axis.", "VASP then ran DD-RSH-CAM on four of the defect's structures and on the perfect cell, with the atoms held. Those are the states that were stable in r²SCAN or might become so, and the hybrid hasn't tested any other charge. The valence-band top is the perfect cell's highest level, moved by r²SCAN's step from its k-point to the true top, and the gap of 4.0 eV is DD-RSH-CAM's by our DFT code. These values leave out spin–orbit coupling, which hardly changes the ground state's gap. DD-RSH-CAM's share of exact exchange falls from 100% at short range to 17% at long range, which is the inverse of the crystal's electronic permittivity, and is half way between at 0.3 Å. Where a band edge is made of d levels whose shell isn't full, DD-RSH-CAM's gap can be far too wide: by 1 to 3 eV in the monoxides from MnO to NiO (Liu et al., 2020, J. Phys.: Condens. Matter 32, 015502). In our tests it is 0.7 eV too wide in TiO₂, whose shell is empty, and in LiCoO₂, whose cobalt has no moment, it is 6.5 eV where HSE06 gives 4.2.", "Where Ti has a partly filled d or f shell, its levels are less sure, since its structures and spins are r²SCAN's, and a hybrid too can misplace such a shell.", "Each charge's spin was chosen in PBEsol, at a k-point that splits degenerate levels, so a higher one may be the true one. Only its likeliest places were calculated, so a lower one may have been missed. Only the nearest neighbours are listed, so longer bonds may be left out.", "The remaining notes are on the crystal's structure and ground state.", "The gap in r²SCAN is typically 20 to 30% too narrow, by our tests."], "caution": "Some of these results are doubtful; see the notes after them.", "values": {"host_band_gap_eV": 4.02, "stable_charges": null, "transition_levels": [{"charges": "+4/+3", "above_valence_band_eV": 2.75, "below_conduction_band_eV": 1.27}, {"charges": "+3/+2", "above_valence_band_eV": null, "below_conduction_band_eV": null}, {"charges": "+2/+1", "above_valence_band_eV": null, "below_conduction_band_eV": null}, {"charges": "+1/0", "above_valence_band_eV": null, "below_conduction_band_eV": null}]}, "structure": {"cell": {"a": 6.608, "b": 3.805, "c": 10.756, "beta": 98.2}, "sites": [["Pb", "2e", 0.0043, 0.25, 0.1503], ["Ti", "2e", 0.2537, 0.25, 0.6553], ["Ti", "2e", 0.5516, 0.25, 0.8986], ["Ti", "2e", 0.6942, 0.25, 0.5653], ["O", "2e", 0.2505, 0.25, 0.8237], ["O", "2e", 0.3556, 0.25, 0.4788], ["O", "2e", 0.4739, 0.25, 0.0732], ["O", "2e", 0.566, 0.25, 0.7143], ["O", "2e", 0.7444, 0.25, 0.383], ["O", "2e", 0.8324, 0.25, 0.9443], ["O", "2e", 0.9552, 0.25, 0.6291]], "relaxed_in": "r²SCAN", "starting_structure": "a calculated one from the Materials Project"}, "ground_state": {"method": "r²SCAN", "program": "our DFT code", "energy_above_hull_meV_per_atom": 0, "magnetic_order": "none"}, "notes_on_the_results": {"notes": ["As the Fermi level rises through the gap, the defect's charge seems to go from +4 to +3, then +2, then +1, then 0. (+4/+3) lies 2.75 eV above the valence-band top and 1.27 eV below the conduction-band bottom. (+3/+2) isn't settled: at a charge of +2, a further electron may well be held like the one before it, but this method can't show by how much. (+2/+1) isn't settled: at a charge of +2, a further electron may well be held like the one before it, but this method can't show by how much. (+1/0) isn't settled: at a charge of +1, a further electron may well be held like the one before it, but this method can't show by how much. It isn't known whether the defect can turn negative.", "Counting from the valence-band top, the study from r²SCAN's energies, in HSE06's gap of 3.3 eV, has (+4/+3) at 2.85 eV; (+3/+2) unsettled at 2.95 eV; (+2/+1) not settled; (+1/0) not settled. That puts (+4/+3) 0.46 eV below HSE06's conduction-band bottom. That study's energy at a charge of +3 isn't plain r²SCAN's, whose self-interaction tends to spread a carrier. The trapped electron's energy is taken from its orbital, as calculated in the same structure without that carrier. Not all of that study's levels are settled.", "At a charge of +4, it has 5 O at 1.84 to 2.07 Å, and 3 Pb atoms have moved 0.6 to 0.7 Å away from it. At a charge of +3, with one unpaired electron and 86% of the atoms' spin on one Ti, it has 5 O at 1.81 to 2.07 Å, and one Pb atom has moved 0.8 Å away from it.", "At a charge of +3, DD-RSH-CAM leaves a force of 1.8 eV/Å, net of any in the perfect cell, on an atom, so that state might gain up to some tenths of an eV by relaxing. With self-interaction taken out, the study in r²SCAN traps an electron 0.46 eV from the conduction-band bottom, at a charge of +3. Methods can differ by half an eV or more on such a carrier, even on one structure.", "These further numbers aren't settled. By DD-RSH-CAM's own states, at +4, +3 and +2, (+3/+2) lies 0.03 eV inside the conduction band."]}, "run_times": {"this_property": ["Our DFT code, r²SCAN DFPT permittivity and Born charges with their ground state (22 atoms, 60 k-points, further k-points of its own for the field's response): 40 s on 4 vCPUs (AMD EPYC 9R45).", "Our DFT code, RPA@r²SCAN dielectric matrix at one q-point with its ground state (22 atoms, 2 k-points, 1,117 empty bands, 150 eV screening cutoff): 21 s on 16 vCPUs (AMD EPYC).", "Our DFT code, DD-RSH-CAM single point (22 atoms, 36 k-points): 2.7 min on 16 vCPUs (Intel Xeon).", "Our DFT code, DD-RSH-CAM's screened stand-in single point with band energies (22 atoms, 36 k-points, bands at 5 k-points): 3.0 min on 16 vCPUs (AMD EPYC).", "Our DFT code, r²SCAN single point (22 atoms, 36 k-points): 9 s on 4 vCPUs (AMD EPYC).", "Our DFT code, HSE06 single point with band energies (22 atoms, 36 k-points, bands at 5 k-points): 2.2 min on 16 vCPUs (AMD EPYC).", "Our DFT code, r²SCAN single point with band energies (22 atoms, 80 k-points, bands at 4 k-points): 13 s on 4 vCPUs (AMD EPYC).", "Our DFT code, r²SCAN DFPT Γ-point phonons, permittivity and Born charges with their ground state (22 atoms, 60 k-points, further k-points of its own for the field's response): 64 s on 16 vCPUs (AMD EPYC).", "pydefect, finite-size charge corrections, 24 runs: 2 to 6 s each on 4 vCPUs, summing to 63 s.", "Its runs, timed or not, include those on the perfect crystal, and the semilocal search for the defect's structures."]}}